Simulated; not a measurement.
{"formula": "CsNiPu2S4", "space_group": "Cmcm", "property": "Bader charges", "method": {"name": "r²SCAN, with Bader's analysis of the density", "program": "our DFT code", "known_error": "In our tests on over 100 crystals, our DFT code's and VASP's mean charges of an element differed by 0.01 e in the median, and by about 0.3 e at most, in perchlorates, where our DFT code's match a calculation with all the electrons."}, "notes": ["Sites are numbered by element in the order of the structure's list, and are given only where an element's atoms differ by 0.05 e or more.", "A Bader charge is not an oxidation state: in a salt it's usually smaller, and in an alloy it also counts how the atoms share the space.", "Our own script averages the atoms' charges, and gives any maximum of the density on a bond between two like atoms of a non-metal or metalloid to those atoms.", "Electrons between the atoms, as in an electride, count as an atom's unless the density has a maximum there.", "The values leave out spin–orbit coupling.", "The remaining notes are on the crystal's structure and ground state.", "A partly filled 5f shell has several states in r²SCAN, and a calculation can end in one that is up to 0.1 eV per atom above the lowest, with another gap and another ranking of the magnetic orders. In our tests, r²SCAN's volumes for metals with moments on plutonium ran from 6% too small to 10% too large.", "The ground state's moments on plutonium are the spins alone, without the orbital moments that spin–orbit coupling brings. The real moments on plutonium, and their order, may be quite different, and in many such metals they vanish.", "DFT can miss strong correlation in the 5f bands of plutonium, so the real states at the Fermi level may be quite different.", "Without a U, r²SCAN can turn an insulating sulfide or selenide with moments into a metal, as r²SCAN did GaV₄S₈ in our tests, though most such metals had no gap in HSE06 either.", "r²SCAN can give a metal moments that are too large, or that the real one lacks, and can choose the wrong order."], "caution": "The crystal's structure or ground state is in some doubt; see the notes after the results.", "structure": {"cell": {"a": 4.055, "b": 14.299, "c": 13.815}, "sites": [["Cs", "4c", 0, 0.1017, 0.25], ["Ni", "4c", 0, 0.832, 0.25], ["Pu", "8f", 0, 0.366, 0.0574], ["S", "4a", 0, 0, 0], ["S", "4c", 0, 0.4086, 0.25], ["S", "8f", 0, 0.2538, 0.6104]], "relaxed_in": "r²SCAN", "starting_structure": "a calculated one from the Alexandria database"}, "values": {"mean_charges_e": {"Cs": 0.79, "Ni": 0.49, "Pu": 1.77, "S": -1.2}, "charges_of_unlike_sites_e": {"S1": -1.33, "S2": -1.12, "S3": -1.19}, "mean_basin_volumes_Å3": {"Cs": 33.7, "Ni": 13.3, "Pu": 20.9, "S": 27.8}}, "ground_state": {"method": "r²SCAN", "program": "our DFT code", "energy_above_hull_meV_per_atom": 1, "magnetic_order": "ferrimagnetic", "kind_of_order_is_decided_in_this_method": false}, "notes_on_the_results": {"notes": ["The remaining notes are on the crystal's structure and ground state.", "The magnetic order is undecided, since the lowest states are too close to rank with confidence."]}, "run_times": {"this_property": ["Our DFT code, r²SCAN single point with Bader charges (16 atoms, 240 k-points, spin-polarised): 84 s on 16 vCPUs (AMD EPYC)."]}}